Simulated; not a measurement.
{"material": "amorphous SiO₂/largely crystalline HfO₂ with an oxide layer of 75% B and 25% P", "family": "dipole layers between amorphous silica and largely crystalline hafnia", "design": {"dopant": "P", "codopant": "B", "share": 75}, "added_cations_1e14_per_cm2": {"B": 5.44, "P": 1.81}, "method": "Learned potentials made this structure. NEP89 quenched the two films, and PET-MAD relaxed them, and then, with every mass set to 25 u, melted the middle of the stack at 5000 K, held it at 3200 K for 4.5 ps, cooled it to 1400 K in 9 ps and then to 100 K, and relaxed it. r²SCAN at 500 eV (PAW, Γ point, dipole correction) then relaxed it for up to 12 steps, towards 0.12 eV/Å. Atoms tagged 0 stayed where the potentials put them, and those tagged 2 moved as one body. The undoped stacks' and crystalline oxides' values were calculated beforehand in the DFT code, with the same PAW files. A threshold shift is the vacuum step of a blank, which is the same stack with a layer of HfO₂, less this stack's. In trials with P alone, no chain of bonds joined the silica to the hafnia in 3 of 16 cells. The shift of such a cell is that of two separate faces with the oxide between them, and not of a bonded gate stack.", "check_against_measurements": "This method missed its check: for six elements, differences between mean shifts were 0.32 V off, where 0.25 was allowed and predicting no change gives 0.44. That supports a large change's direction, and not its size. The other quantities are unchecked. No measured shift was compared for B. No measured shift was compared for P.", "limits": "There is no silicon channel, gate metal or fixed charge, and the layer was put at the interface by hand. The potentials have no explicit long-range electrostatics. PET-MAD's energies favour large dipoles more than r²SCAN's do, so it probably exaggerates differences between layers. The slab's free faces can set its gap. The melt's height is fixed by an assumed volume for each oxide, which the added thickness mostly repeats.", "note": "This is one small glass. Its step scatters from glass to glass by 0.6 to 1.2 V, depending on the layer, so only the mean of many is a prediction. A state's shares are as the DFT code divides it among the atoms, and another division would give other shares.", "zero_of_the_shifts": "The blank only adds HfO₂ to HfO₂, which should shift nothing, yet its vacuum step lies 0.26 ± 0.05 V from that of the stack with no layer, for an unknown cause. So the zero of these shifts is unsure by about that much, and those from the blank were mostly more negative than the measured ones.", "threshold_shift_of_all_cells_V": {"mean": -0.31, "standard_error": 0.099, "cells": 124, "mean_from_the_stack_with_no_layer": -0.061}, "r2SCAN": {"vacuum_step_hafnia_less_silica_eV": -1.858, "slab_gap_eV": 3.208, "highest_filled_state_shares": {"O": 0.93, "Si": 0.0, "Hf": 0.01, "B": 0.0, "P": 0.05}, "lowest_empty_state_shares": {"O": 0.39, "Si": 0.0, "Hf": 0.61, "B": 0.0, "P": 0.0}, "threshold_shift_V": 0.462, "largest_force_left_eV_per_angstrom": 0.085, "dopants": {"B": {"effective_coordination_number": 2.94, "oxygen_bond_angstrom": 1.368, "share_of_its_oxygens_on_Si": 0.38, "share_of_its_oxygens_on_Hf": 0.38}, "P": {"effective_coordination_number": 3.85, "oxygen_bond_angstrom": 1.535, "share_of_its_oxygens_on_Si": 0.0, "share_of_its_oxygens_on_Hf": 0.62}}, "Si_O_Si_bridges": 45, "oxygens_on_one_Si": 6, "O_O_bonds": 0}, "structure_from_the_learned_potentials": {"cell_angstrom": [10.5, 10.5, 29.0], "elements": "O O Si O Si O O O O O Si Si O O O O O O O Si O O Si O O O O O Si O O O O Si O Si O Si O O Si O O O Si O O O Si O Si Si Si Si Si O O O O O O O O O Si Si Si Si O Si O Si O O O Hf O O O O O O O Hf Hf O O O O O Hf Hf O O O O O O Hf Hf O O Hf O Hf O O Hf Hf O Hf Hf O O Hf O Hf O O Hf O O O O O O Hf O Hf O O Hf O O O Hf O Hf Hf O O Hf Hf O O O O B O P O P O B O O B O B O O B O O O B", "tags": "1110110010000111110001001100101010111010100110110100000000110000011111112122121211122221112122111121111112211221122212222121222211221112112221121111111111111111111111", "positions_angstrom": [[0.605, 2.848, 12.382], [10.212, 4.666, 9.464], [2.221, 0.392, 9.477], [2.556, 7.418, 8.688], [0.247, 1.693, 11.305], [8.556, 1.968, 13.508], [2.048, 0.667, 7.861], [3.734, 3.728, 5.927], [1.386, 9.561, 9.839], [0.396, 8.59, 7.643], [4.088, 7.032, 8.337], [5.14, 9.681, 6.808], [4.251, 5.845, 7.25], [4.373, 1.148, 14.539], [4.272, 8.466, 11.707], [7.405, 4.116, 12.469], [0.17, 7.289, 9.842], [0.814, 5.547, 11.639], [7.866, 5.01, 7.538], [4.957, 4.532, 6.611], [5.914, 10.472, 8.01], [8.388, 10.459, 8.963], [1.022, 4.642, 8.501], [4.654, 8.32, 7.547], [7.186, 1.325, 10.737], [6.633, 9.232, 10.373], [7.579, 8.41, 7.839], [7.849, 2.363, 8.277], [7.571, 3.22, 13.795], [9.134, 9.117, 5.766], [3.48, 2.747, 16.659], [1.551, 3.405, 7.589], [7.025, 4.373, 9.903], [1.189, 8.236, 8.991], [7.915, 10.038, 12.636], [10.17, 5.92, 10.548], [6.124, 6.285, 11.752], [7.139, 3.821, 8.357], [2.742, 3.766, 12.067], [9.204, 5.132, 5.395], [2.3, 5.079, 11.207], [6.347, 9.361, 5.733], [3.873, 10.435, 6.135], [2.26, 4.865, 9.57], [6.839, 10.431, 11.501], [7.524, 7.031, 5.652], [7.791, 6.236, 16.022], [1.56, 1.56, 10.361], [2.306, 0.413, 6.277], [3.673, 0.082, 10.164], [7.704, 5.474, 5.989], [7.001, 9.549, 8.833], [0.225, 5.644, 5.783], [2.143, 3.384, 6.047], [7.676, 8.526, 6.213], [5.615, 3.677, 7.828], [6.231, 4.824, 5.583], [2.024, 1.841, 5.544], [4.977, 6.855, 9.632], [9.597, 2.056, 10.24], [0.423, 7.21, 5.327], [0.58, 5.734, 7.376], [1.295, 9.807, 5.611], [1.266, 4.502, 5.218], [0.193, 8.676, 6.051], [4.741, 6.977, 11.234], [7.278, 5.204, 11.285], [8.286, 1.453, 9.545], [8.679, 6.026, 11.133], [9.076, 0.451, 13.308], [5.433, 0.195, 12.188], [4.032, 10.076, 11.699], [9.152, 6.797, 21.947], [5.983, 8.005, 17.685], [7.402, 9.55, 23.721], [5.655, 8.261, 23.341], [0.607, 2.557, 16.867], [2.156, 4.277, 21.758], [3.923, 5.332, 20.161], [3.906, 1.867, 23.78], [0.415, 6.802, 16.198], [7.254, 9.825, 16.614], [3.454, 6.103, 11.602], [9.158, 3.018, 23.345], [0.404, 0.433, 22.247], [5.66, 4.269, 21.761], [0.408, 1.867, 23.774], [3.906, 0.108, 20.059], [0.327, 0.172, 20.084], [7.43, 5.004, 20.059], [9.153, 8.262, 23.34], [8.971, 8.924, 19.751], [3.899, 9.551, 23.715], [7.403, 7.109, 23.768], [8.77, 2.438, 18.614], [1.852, 8.562, 17.654], [5.996, 2.237, 18.817], [7.784, 0.052, 19.596], [7.404, 5.678, 22.241], [7.385, 1.029, 17.826], [5.568, 10.213, 18.141], [3.618, 2.916, 19.289], [5.381, 8.894, 19.738], [0.595, 3.007, 19.738], [2.133, 9.339, 19.714], [3.901, 7.111, 23.767], [3.904, 4.306, 23.713], [2.235, 4.317, 19.656], [0.12, 1.528, 18.506], [0.4, 9.552, 23.712], [3.902, 5.68, 22.241], [7.389, 6.448, 17.929], [1.029, 7.393, 13.806], [7.408, 1.865, 23.782], [3.905, 0.433, 22.253], [0.406, 4.308, 23.709], [1.904, 3.781, 16.231], [5.658, 9.52, 21.763], [2.155, 6.799, 21.943], [5.658, 3.015, 23.348], [2.157, 1.547, 21.959], [9.549, 0.314, 17.142], [5.654, 6.793, 21.951], [9.264, 5.351, 18.098], [2.152, 9.523, 21.757], [9.156, 4.272, 21.758], [2.157, 3.019, 23.343], [5.657, 1.544, 21.966], [4.232, 1.456, 17.941], [9.086, 7.865, 18.068], [9.155, 1.548, 21.961], [7.406, 0.43, 22.254], [9.513, 5.918, 14.369], [0.471, 8.107, 19.776], [3.669, 8.042, 19.751], [2.153, 8.263, 23.337], [0.42, 5.508, 20.076], [5.504, 4.11, 19.558], [0.403, 5.682, 22.236], [7.409, 4.306, 23.716], [9.148, 9.522, 21.761], [9.284, 4.154, 19.65], [0.306, 6.75, 18.17], [0.404, 7.112, 23.763], [9.457, 10.389, 14.769], [1.809, 5.069, 17.81], [5.872, 5.169, 18.006], [10.103, 10.444, 15.941], [3.008, 0.298, 12.761], [2.12, 9.875, 16.9], [7.246, 7.891, 19.953], [0.5, 6.373, 14.705], [10.295, 0.44, 12.231], [5.449, 1.808, 15.074], [8.126, 4.127, 15.007], [1.989, 0.431, 18.124], [3.3, 1.24, 13.74], [1.324, 5.013, 14.742], [8.466, 5.454, 15.163], [3.514, 10.146, 16.466], [2.402, 2.318, 13.906], [1.9, 2.997, 12.79], [0.996, 10.147, 15.871], [6.139, 2.617, 14.227], [5.833, 1.607, 16.385], [6.262, 9.271, 17.279]]}, "structure_after_r2SCAN": {"cell_angstrom": [10.5, 10.5, 29.0], "elements": "O O Si O Si O O O O O Si Si O O O O O O O Si O O Si O O O O O Si O O O O Si O Si O Si O O Si O O O Si O O O Si O Si Si Si Si Si O O O O O O O O O Si Si Si Si O Si O Si O O O Hf O O O O O O O Hf Hf O O O O O Hf Hf O O O O O O Hf Hf O O Hf O Hf O O Hf Hf O Hf Hf O O Hf O Hf O O Hf O O O O O O Hf O Hf O O Hf O O O Hf O Hf Hf O O Hf Hf O O O O B O P O P O B O O B O B O O B O O O B", "tags": "1110110010000111110001001100101010111010100110110100000000110000011111112122121211122221112122111121111112211221122212222121222211221112112221121111111111111111111111", "positions_angstrom": [[0.551, 2.792, 12.36], [10.209, 4.652, 9.458], [2.228, 0.377, 9.464], [2.556, 7.418, 8.688], [0.242, 1.636, 11.27], [8.592, 1.836, 13.425], [2.048, 0.667, 7.861], [3.734, 3.728, 5.927], [1.38, 9.559, 9.844], [0.396, 8.59, 7.643], [4.088, 7.032, 8.337], [5.14, 9.681, 6.808], [4.251, 5.845, 7.25], [4.404, 1.171, 14.345], [4.264, 8.415, 11.699], [7.48, 4.077, 12.434], [0.185, 7.275, 9.842], [0.802, 5.514, 11.633], [7.866, 5.01, 7.538], [4.957, 4.532, 6.611], [5.914, 10.472, 8.01], [8.39, 10.446, 8.968], [1.022, 4.642, 8.501], [4.654, 8.32, 7.547], [7.17, 1.3, 10.722], [6.605, 9.199, 10.349], [7.579, 8.41, 7.839], [7.849, 2.363, 8.277], [7.672, 3.129, 13.714], [9.134, 9.117, 5.766], [3.506, 2.576, 16.451], [1.551, 3.405, 7.589], [7.027, 4.356, 9.901], [1.189, 8.236, 8.991], [7.91, 9.944, 12.555], [10.169, 5.909, 10.535], [6.123, 6.23, 11.757], [7.139, 3.821, 8.357], [2.702, 3.713, 12.066], [9.204, 5.132, 5.395], [2.29, 5.046, 11.208], [6.347, 9.361, 5.733], [3.873, 10.435, 6.135], [2.26, 4.851, 9.573], [6.822, 10.396, 11.464], [7.524, 7.031, 5.652], [7.711, 6.065, 15.791], [1.574, 1.546, 10.352], [2.306, 0.413, 6.277], [3.686, 0.037, 10.122], [7.704, 5.474, 5.989], [7.001, 9.549, 8.833], [0.225, 5.644, 5.783], [2.143, 3.384, 6.047], [7.676, 8.526, 6.213], [5.615, 3.677, 7.828], [6.231, 4.824, 5.583], [2.024, 1.841, 5.544], [4.969, 6.822, 9.635], [9.592, 2.029, 10.226], [0.423, 7.21, 5.327], [0.58, 5.734, 7.376], [1.295, 9.807, 5.611], [1.266, 4.502, 5.218], [0.193, 8.676, 6.051], [4.742, 6.922, 11.236], [7.298, 5.183, 11.274], [8.277, 1.443, 9.534], [8.675, 6.034, 11.107], [9.094, 0.318, 13.224], [5.416, 0.156, 12.15], [4.028, 10.022, 11.651], [9.047, 6.178, 21.778], [5.841, 7.636, 17.431], [7.298, 8.93, 23.552], [5.55, 7.641, 23.172], [0.635, 2.033, 16.673], [2.052, 3.658, 21.589], [3.798, 4.797, 19.991], [3.802, 1.248, 23.611], [0.403, 6.487, 16.118], [7.139, 9.458, 16.424], [3.464, 6.04, 11.615], [9.054, 2.399, 23.176], [0.299, -0.186, 22.078], [5.556, 3.649, 21.592], [0.303, 1.248, 23.605], [3.83, -0.466, 19.965], [0.148, -0.392, 19.863], [7.319, 4.431, 19.973], [9.048, 7.642, 23.171], [8.972, 8.529, 19.517], [3.795, 8.932, 23.546], [7.299, 6.49, 23.599], [8.712, 1.949, 18.422], [2.126, 8.193, 17.406], [5.9, 1.828, 18.636], [7.592, -0.437, 19.476], [7.299, 5.058, 22.072], [7.286, 0.609, 17.695], [5.397, 9.833, 17.901], [3.484, 2.407, 19.068], [5.354, 8.464, 19.521], [0.481, 2.488, 19.596], [2.174, 8.783, 19.507], [3.797, 6.492, 23.598], [3.799, 3.687, 23.544], [2.122, 3.783, 19.475], [0.096, 1.049, 18.329], [0.295, 8.933, 23.543], [3.798, 5.061, 22.072], [7.289, 6.139, 17.707], [1.214, 7.183, 13.827], [7.304, 1.246, 23.613], [3.8, -0.186, 22.084], [0.301, 3.688, 23.54], [1.817, 3.364, 15.97], [5.553, 8.9, 21.594], [2.05, 6.18, 21.774], [5.554, 2.396, 23.179], [2.052, 0.928, 21.79], [9.455, -0.2, 17.072], [5.549, 6.174, 21.782], [9.077, 4.893, 17.942], [2.047, 8.904, 21.588], [9.052, 3.653, 21.589], [2.052, 2.4, 23.174], [5.553, 0.925, 21.797], [4.163, 1.144, 17.61], [9.03, 7.426, 17.886], [9.05, 0.928, 21.792], [7.301, -0.189, 22.085], [9.511, 5.933, 14.197], [0.473, 7.592, 19.505], [3.687, 7.508, 19.563], [2.048, 7.644, 23.168], [0.284, 4.964, 19.914], [5.424, 3.675, 19.381], [0.299, 5.063, 22.067], [7.304, 3.686, 23.547], [9.044, 8.903, 21.592], [9.145, 3.646, 19.476], [0.178, 6.185, 18.033], [0.3, 6.492, 23.594], [9.427, 10.198, 14.668], [1.646, 4.563, 17.643], [5.846, 4.787, 17.873], [10.039, 10.056, 15.848], [2.97, 0.246, 12.687], [2.133, 9.542, 16.711], [7.188, 7.42, 19.669], [0.528, 6.158, 14.603], [10.322, 0.342, 12.159], [5.512, 1.714, 14.922], [8.368, 3.982, 14.89], [1.996, 0.018, 18.0], [3.28, 1.19, 13.642], [1.196, 4.721, 14.596], [8.51, 5.354, 14.983], [3.403, 10.052, 16.114], [2.328, 2.232, 13.883], [1.833, 2.964, 12.769], [0.906, 9.714, 15.788], [6.227, 2.591, 14.178], [5.868, 1.34, 16.198], [6.112, 8.911, 17.046]]}, "run_times": ["melt and quench of 2 cells with the learned potential PET-MAD, 64 runs (166 atoms): 1,981 to 5,864 s each on 4 vCPUs (AMD EPYC, Intel Xeon).", "r²SCAN relaxation, 127 runs (166 atoms): 99 to 917 s each on 16 vCPUs (AMD EPYC, Intel Xeon).", "HSE06 single point, 4 runs (166 atoms): 399 to 1,049 s each on 16 vCPUs (AMD EPYC, Intel Xeon)."]}